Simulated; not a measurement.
{"formula": "Y3Ga3Al2", "space_group": "Cmcm", "property": "relaxed structure and formation energy", "method": {"name": "r²SCAN", "program": "dft", "known_error": "On alloys and other crystals with few anions or none in our tests, it missed measured formation enthalpies by 0.05 eV per atom and volumes by 1.5% on average. Its competing phases and elements may have used any of our builds. Put on one zero, their energies agreed within 0.13 meV per atom in nine of ten, but about one magnetic run in fifty ended in another state."}, "notes": ["A learned potential took the relaxation's first steps, and DFT finished it. No distortion of lower symmetry was looked for, except any that an order of spins or orbitals brings, so the crystal may be unstable against one.", "The hull is built from a list of measured and predicted phases of these elements, in the same method. Most of those were relaxed by a learned potential and then loosely by DFT, which in a few left the potential's cell as it was.", "In our tests the cohesive energies of 22 transition metals missed by 0.4 eV per atom on average, and a compound carries its elements' errors in proportion.", "The states at the Fermi level are averaged over about 0.1 eV.", "A label such as Y1 counts that element's sites, in the structure's order.", "The formation energy is relative to hcp Y (ferromagnetic in r²SCAN, unlike the real metal; the moments lower that metal by about 40 meV per Y atom), α-Ga and fcc Al.", "Our list of phases has no other structure of this formula, so none was compared."], "caution": "Some of these results are doubtful; see the notes after them.", "structure": {"cell": {"a": 4.298, "b": 10.946, "c": 14.471}, "sites": [["Y", "4c", 0, 0.1411, 0.25], ["Y", "8f", 0, 0.4268, 0.1147], ["Ga", "4c", 0, 0.8502, 0.25], ["Ga", "8f", 0, 0.1104, 0.0406], ["Al", "8f", 0, 0.2809, 0.5956]], "relaxed_in": "r²SCAN", "before_relaxation": {"source": "a calculated one from the Alexandria database", "space_group": "Cmcm", "cell": {"a": 4.325, "b": 10.973, "c": 14.54}, "sites": [["Y", "4c", 0, 0.1422, 0.25], ["Y", "8f", 0, 0.4264, 0.1154], ["Ga", "4c", 0, 0.8539, 0.25], ["Ga", "8f", 0, 0.1119, 0.04], ["Al", "8f", 0, 0.2828, 0.5986]]}}, "values": {"formation_energy_eV_per_atom": -0.675, "energy_above_hull_meV_per_atom": 24, "cohesive_energy_eV_per_atom": 4.18, "band_gap_eV": 0.0, "states_at_fermi_level_per_eV_per_atom": 0.5, "unenhanced_sommerfeld_coefficient_mJ_per_K2_per_mol_of_atoms": 1.18, "density_g_per_cm3": 5.17, "volume_Å3_per_atom": 21.27, "magnetic_order": "ferromagnetic", "kind_of_order_is_decided_in_this_method": false, "net_moment_μB_per_formula_unit": 1.11, "dimensions_of_bonding": 3, "is_polar": false, "nearest_neighbours_Å": {"Ga–Al": 2.58, "Y–Ga": 3.03}, "neighbours": {"Y1": "5 Ga (2 at 3.05, 2 at 3.14 and 1 at 3.18 Å), 4 Al at 3.21 Å and 6 Y (2 at 3.69 and 4 at 3.74 Å)", "Y2": "6 Ga (2 at 3.03, 2 at 3.13 and 2 at 3.14 Å), 4 Al (2 at 3.14, 1 at 3.21 and 1 at 3.44 Å) and 4 Y (2 at 3.69 and 2 at 3.74 Å) [1 more Ga at 3.63 Å]", "Ga1": "2 Al at 2.65 Å (115° apart) and 7 Y (4 at 3.03, 2 at 3.14 and 1 at 3.18 Å)", "Ga2": "3 Al (2 at 2.58 and 1 at 2.71 Å), 1 Ga at 2.69 Å and 5 Y (1 at 3.05, 2 at 3.13 and 2 at 3.14 Å)", "Al": "4 Ga (2 at 2.58, 1 at 2.65 and 1 at 2.71 Å) and 6 Y (2 at 3.14, 3 at 3.21 and 1 at 3.44 Å)"}, "shortest_distances_of_other_pairs_Å": {"Al–Al": 3.57}, "lowest_mixture_of_other_formulas": [{"formula": "YAl2", "space_group": "Fd-3m", "share_of_atoms": 0.375, "formation_energy_eV_per_atom": -0.581, "structure_is_from": "the Materials Project"}, {"formula": "YGa2", "space_group": "P6/mmm", "share_of_atoms": 0.375, "formation_energy_eV_per_atom": -0.773, "structure_is_from": "the Materials Project"}, {"formula": "YGa", "space_group": "Cmcm", "share_of_atoms": 0.25, "formation_energy_eV_per_atom": -0.764, "structure_is_from": "the Materials Project"}], "energy_above_that_mixture_meV_per_atom": 24}, "notes_on_the_results": {"notes": ["Another state ties with parallel spins, which are shown by convention.", "The relaxed crystal is itself among the listed phases, one from Alexandria.", "The magnetic order is undecided, since the lowest states are too close to rank with confidence. DFT often gives a metal weak moments that the real one lacks, so this one's may not be real."]}, "run_times": {"relaxation_and_ground_state": ["The learned potential PET-MAD, first guess at the structure, which DFT may not use (16 atoms): 12 s on 4 vCPUs (AMD EPYC).", "r²SCAN single point, 2 runs (16 atoms): 10 s (120 k-points, light settings) and 25 s (40 k-points, spin-polarised) on 4 vCPUs (AMD EPYC).", "r²SCAN single point, 13 runs (spin-polarised): from 12 s (16 atoms, 120 k-points, light settings) to 1.7 min (32 atoms, 150 k-points) on 16 vCPUs (AMD EPYC), summing to 8.0 min.", "r²SCAN relaxation (16 atoms, 180 k-points, spin-polarised, 5 steps): 35 s on 16 vCPUs (AMD EPYC).", "r²SCAN single point with band energies (16 atoms, 300 k-points, bands at 150 k-points, spin-polarised): 54 s on 16 vCPUs (AMD EPYC).", "Together these used 2.6 vCPU-hours."]}}